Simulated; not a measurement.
{"material": "amorphous La₃₁Zr₃₁Y₂₀Ta₁₈ oxide", "family": "amorphous high-κ oxides", "design": {"base": "Zr", "second": "La", "second_percent": 31, "third": "Y", "third_percent": 20, "fourth": "Ta", "fourth_percent": 18, "nitrogen": 0}, "nominal_atomic_percent": {"La": 10.93, "O": 64.73, "Ta": 6.35, "Y": 7.05, "Zr": 10.93}, "method": "The learned potential PET-MAD-S 1.6 cooled 6 melts of about 99 atoms (starting temperature 4000 to 4300 K) at 87 to 260 K/ps, with its pressure corrected to DFT's, to 45% of their starting temperature, and then to 300 K in a few ps. r²SCAN+rVV10 then relaxed each glass's atoms and volume at 0 K. Springs kept the hot anions from pairing. So fast a quench leaves more disorder than a real glass has, and the composition may really crystallise or unmix. VASP then calculated the cells in r²SCAN+rVV10 at one k-point, without spin. A cell counts as relaxed if no force is over 0.15 eV/Å. A learned potential proposes how the ions follow a strain or a field, and directions in which it slides are pinned. That can leave one cell's modulus a fifth too high. The moduli are Voigt's averages, an upper bound. Neighbours are counted within 1.32 times the cation's usual distance to its three nearest anions, and their means are over the cations. The mean bond length averages each kind of bond's median. The formation energy is from the elements' crystals and molecules, whose runs had their own cutoff and k-meshes, with no correction. The electrons' responses are plain r²SCAN's. The spectrum is of independent electrons on a finer mesh, with the empty bands raised by HSE06's shift. Tauc's line is fitted where α is 30,000 to 200,000 per cm, and no gap is given where it ends well below the cells' lowest transitions. The index is at 633 nm, from ε∞ in a finite field, with that spectrum's dispersion.", "check_against_measurements": {"summary": "Against measurements on dense films and bulk glasses of oxides and oxynitrides, this method's mean error, and its root-mean-square error in a change, were: density 1% low and 5% (45 cases); Young's modulus 18% low and 21% (29 cases); index 1% high and 3% (34 cases); dielectric constant κ 3% low and 37% (76 cases); Tauc gap 13% low and 23% (31 cases, and 1 with no value). Over amorphous materials of all sorts, they were 1% high and 2% for 50 bond lengths, and 1% high and 13% for 53 coordination numbers. No formation energy or thermal conductivity was compared.", "properties": {"density": {"bar": "met", "least_change_taken_as_resolved": "12%"}, "Young's modulus": {"bar": "missed, with an error in a change of 21% (23% among films), against a bar of 11% and 64% for predicting no change", "least_change_taken_as_resolved": "26%"}, "refractive index": {"bar": "missed, with an error in a change of 4.1% among films, against a bar of 3.5% and 19% for predicting no change", "least_change_taken_as_resolved": "7%"}, "dielectric constant κ": {"bar": "missed, with an error in a change of 37% (45% among films), against a bar of 15% and 90% for predicting no change", "least_change_taken_as_resolved": "57%"}, "Tauc gap": {"bar": "missed, with an error in a change of 23%, against a bar of 9% and 39% for predicting no change", "least_change_taken_as_resolved": "26%"}, "mean bond length": {"bar": "missed, with an error in a change of 2.7% among films, against a bar of 2% and 22% for predicting no change", "least_change_taken_as_resolved": "4%"}, "mean coordination number": {"bar": "missed, with an error in a change of 13% (15% among films), against a bar of 10% and 69% for predicting no change", "least_change_taken_as_resolved": "17%"}}}, "known_limit": "In the comparison with measurements, five of nine films with much La or Zr had a calculated κ of 1.6 to 1.8 times the measured one, though two of LaLuO₃ had a third too little. So a rise in κ that comes from adding either may not be real.", "density_g_per_cm3": {"mean": 6.215, "standard_error": 0.024, "cells": 6}, "youngs_modulus_gpa": {"mean": 109.499, "standard_error": 3.949, "cells": 5}, "refractive_index": {"mean": 2.08, "standard_error": 0.004, "cells": 4}, "static_dielectric_constant": {"mean": 21.419, "standard_error": 0.543, "cells": 4}, "tauc_gap_ev": {"mean": 5.18, "standard_error": 0.029, "cells": 4}, "mean_coordination": {"mean": 6.512, "standard_error": 0.034, "cells": 6}, "mean_bond_length_angstrom": {"mean": 2.27, "standard_error": 0.006, "cells": 6}, "formation_energy_ev_per_atom": {"mean": -3.638, "standard_error": 0.008, "cells": 6}, "reuss_lower_bound_on_youngs_modulus_gpa": 102.118, "neighbours": {"La": {"O": {"number": 7.431, "median_distance_angstrom": 2.51}}, "O": {"La": {"number": 1.261, "median_distance_angstrom": 2.51}, "Ta": {"number": 0.546, "median_distance_angstrom": 1.97}, "Y": {"number": 0.726, "median_distance_angstrom": 2.304}, "Zr": {"number": 1.021, "median_distance_angstrom": 2.109}}, "Ta": {"O": {"number": 5.649, "median_distance_angstrom": 1.97}}, "Y": {"O": {"number": 6.619, "median_distance_angstrom": 2.304}}, "Zr": {"O": {"number": 6.015, "median_distance_angstrom": 2.109}}}, "spectrum": {"note": "Near and below the gap it includes the defect states that so fast a quench leaves.", "photon_energy_ev": [4.2, 4.7, 5.2, 5.7, 6.2, 6.7, 7.2, 7.7, 8.2], "epsilon_2": [0.0, 0.001, 0.056, 0.52, 1.899, 3.655, 4.958, 5.155, 4.988]}, "notes_on_the_results": {"remarks": ["2 of the 6 melts showed Bragg peaks at first, and ended amorphous only when cooled again, faster.", "Cell 2 gave no elastic constants. They came out unstable, which this method's noise can cause.", "HSE06's highest filled and lowest empty levels at Γ, which may be a defect's, lie 5.12, 4.99, 4.78, 5.01 eV apart in the cells. It puts the six levels on each side of the gap 1.10 eV further apart, on average, than r²SCAN does.", "Tauc's line is fitted to the cells' mean r²SCAN spectrum of independent electrons, raised by that much, where α is 30,000 to 200,000 cm⁻¹. α first reaches 10,000 cm⁻¹ at 5.30 eV and 100,000 cm⁻¹ at 5.90 eV.", "The cells' own indices are 2.077, 2.082, 2.070, 2.090, and those cells' mean density is 6.182 g/cm³."]}, "run_times": ["melt and quench on the learned potential PET-MAD-S 1.6 (with VASP's single points, to correct its pressure), 6 runs (96 to 100 atoms): 5,283 to 7,937 s each on 4 vCPUs (AMD EPYC, Intel Xeon).", "r²SCAN+rVV10 relaxation in VASP, 6 runs (96 to 100 atoms): 491 to 1,567 s each on 16 vCPUs (AMD EPYC, Intel Xeon).", "r²SCAN response to a field in VASP, 4 runs (99 to 100 atoms): 3,321 to 5,144 s each on 16 vCPUs (AMD EPYC, Intel Xeon).", "r²SCAN+rVV10 force constants in VASP, 4 runs (99 to 100 atoms): 675 to 1,147 s each on 16 vCPUs (AMD EPYC).", "r²SCAN+rVV10 elastic constants in VASP, 5 runs (96 to 100 atoms): 981 to 1,825 s each on 16 vCPUs (AMD EPYC, Intel Xeon).", "HSE06 levels in VASP, 4 runs (99 to 100 atoms): 418 to 661 s each on 16 vCPUs (AMD EPYC).", "r²SCAN optical spectrum in VASP, 4 runs (99 to 100 atoms): 1,320 to 1,653 s each on 16 vCPUs (AMD EPYC, Intel Xeon).", "r²SCAN response to a field in VASP (again, by damped steps, as the Born charges had missed their sum rule) (99 atoms): 3,308 s on 16 vCPUs (AMD EPYC).", "r²SCAN+rVV10 elastic constants in VASP, with no result: 2,254 s on 16 vCPUs (Intel Xeon)."]}